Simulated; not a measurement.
{"formula": "Cs3RbTh2Te6", "space_group": "C2/m", "property": "relaxed structure and formation energy", "method": {"name": "r²SCAN+rVV10", "program": "our DFT code"}, "notes": ["A learned potential took the relaxation's first steps, and DFT finished it. No distortion of lower symmetry was looked for, except any that an order of spins or orbitals brings, so the crystal may be unstable against one.", "The values with spin–orbit coupling rest on a further run, with no atom moved. All the others leave it out. In our tests on ThN and ThTe, the coupling raised the formation energy by 0.01 eV per atom in our DFT code, but by 0.06 and 0.03 in VASP.", "The hull is built from a list of measured and predicted phases of these elements, in the same method. Most of those were relaxed by a learned potential and then loosely by DFT, which in a few left the potential's cell as it was.", "In our tests the cohesive energies of Th to Cm missed by up to 1 eV per atom.", "A label such as Cs1 counts that element's sites, in the structure's order.", "The formation energy is relative to bcc Cs, bcc Rb, fcc Th and trigonal Te.", "Our list of phases has no other structure of this formula, so none was compared.", "Thorium has no stable isotope, so this crystal is radioactive.", "The gap in r²SCAN+rVV10 is typically 20 to 30% too narrow, by our tests.", "With spin–orbit coupling a gap in r²SCAN+rVV10 is usually too narrow, so it needn't be nearer the real one than the gap without."], "structure": {"cell": {"a": 22.351, "b": 4.712, "c": 10.574, "beta": 107.67}, "sites": [["Cs", "2a", 0, 0, 0], ["Cs", "4i", 0.3475, 0, 0.6694], ["Rb", "2c", 0, 0, 0.5], ["Th", "4i", 0.3325, 0, 0.1675], ["Te", "4i", 0.1749, 0, 0.6388], ["Te", "4i", 0.1801, 0, 0.0487], ["Te", "4i", 0.4717, 0, 0.2397]], "relaxed_in": "r²SCAN+rVV10", "before_relaxation": {"source": "a calculated one from the Alexandria database", "space_group": "C2/m", "cell": {"a": 22.6, "b": 4.761, "c": 10.74, "beta": 107.48}, "sites": [["Cs", "2a", 0, 0, 0], ["Cs", "4i", 0.3463, 0, 0.6657], ["Rb", "2c", 0, 0, 0.5], ["Th", "4i", 0.3322, 0, 0.1653], ["Te", "4i", 0.1754, 0, 0.6447], ["Te", "4i", 0.181, 0, 0.047], ["Te", "4i", 0.4706, 0, 0.2379]]}}, "values": {"formation_energy_eV_per_atom": -1.448, "energy_above_hull_meV_per_atom": 16, "cohesive_energy_eV_per_atom": 4.02, "band_gap_eV": 1.47, "gap_is_direct": false, "least_direct_gap_eV": 1.5, "density_g_per_cm3": 5.36, "volume_Å3_per_atom": 44.21, "magnetic_order": "none", "formation_energy_with_spin_orbit_eV_per_atom": -1.445, "band_gap_with_spin_orbit_eV": 1.32, "least_direct_gap_with_spin_orbit_eV": 1.32, "dimensions_of_bonding": 3, "is_polar": false, "nearest_neighbours_Å": {"Th–Te": 2.97, "Rb–Te": 3.53, "Cs–Te": 3.65}, "neighbours": {"Cs1": "6 Te (4 at 3.65 and 2 at 3.90 Å)", "Cs2": "6 Te at 3.77 to 3.99 Å [CsTe₆ octahedron, angles 71 to 105°]", "Rb": "6 Te (4 at 3.53 and 2 at 3.74 Å) [RbTe₆ octahedron, angles 77 to 103°]", "Th": "6 Te at 2.97 to 3.25 Å [ThTe₆ octahedron, angles 83 to 96°]", "Te1": "2 Th at 3.16 Å (96° apart), 1 Rb at 3.74 Å and 3 Cs (1 at 3.77 and 2 at 3.93 Å)", "Te2": "3 Th (2 at 3.24 and 1 at 3.25 Å) and 3 Cs (1 at 3.90 and 2 at 3.99 Å)", "Te3": "1 Th at 2.97 Å, 2 Rb at 3.53 Å and 3 Cs (2 at 3.65 and 1 at 3.86 Å)"}, "lowest_mixture_of_other_formulas": [{"formula": "Cs2ThTe3", "space_group": "C2/m", "share_of_atoms": 0.75, "formation_energy_eV_per_atom": -1.466, "structure_is_from": "Alexandria"}, {"formula": "Rb2ThTe3", "space_group": "C2/m", "share_of_atoms": 0.25, "formation_energy_eV_per_atom": -1.46, "structure_is_by_analogy": true}], "energy_above_that_mixture_meV_per_atom": 16}, "notes_on_the_results": {"notes": ["Through its 6 Te, Th shares edges with 4 Th. That count leaves out Cs and Rb.", "No moments survive from a start with parallel spins.", "The band gap is indirect, from Γ to the zone-boundary point k = (1, 0, 0). At their nearest, the two edges' k-points lie 0.30 Å⁻¹ apart. The least direct gap lies at a point near k = (0.44, 0, 0). Here k is in the reciprocal axes of the conventional cell."], "on_the_method": {"known_error": "On compounds with a large volume per atom in our tests, it missed measured formation enthalpies by 0.06 eV per atom and volumes by 1.7% on average. Its competing phases and elements may have used any of our builds. Put on one zero, their energies agreed within 0.13 meV per atom in nine of ten, but about one magnetic run in fifty ended in another state."}}, "run_times": {"relaxation_and_ground_state": ["The learned potential PET-MAD, first guess at the structure, which DFT may not use (12 atoms): 10 s on 4 vCPUs (AMD EPYC).", "Our DFT code, r²SCAN+rVV10 single point, 2 runs (12 atoms): 12 s (15 k-points) and 30 s (20 k-points, spin-polarised) on 4 vCPUs (Intel Xeon).", "Our DFT code, r²SCAN+rVV10 relaxation, 2 runs (12 atoms): 16 s (80 k-points, 2 steps) and 30 s (20 k-points, 8 steps) on 16 vCPUs (Intel Xeon).", "Our DFT code, r²SCAN+rVV10 single point with band energies, 2 runs (12 atoms, 20 k-points): 7 s (bands at 22 k-points) and 17 s (bands at 61 k-points) on 16 vCPUs (Intel Xeon).", "Our DFT code, r²SCAN+rVV10+SOC single point with band energies, 2 runs (12 atoms, 15 k-points): 20 s (bands at 10 k-points) and 49 s (with a search for the band edges over many further k-points) on 16 vCPUs (Intel Xeon).", "Together these used 41 vCPU-minutes."]}}